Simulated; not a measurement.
{"formula": "OsSi", "space_group": "P2_13", "property": "piezoelectric response", "method": {"name": "r²SCAN, from the Berry phases and stresses of strained cells, the Born charges and the vibrations at Γ, at 0 K", "program": "dft", "known_error": "In our tests of r²SCAN on three crystals like wurtzite, d₃₃ was 2 to 20% from the measured one, and a soft crystal's coefficients, or those whose electrons' and atoms' parts largely cancel, can be much further off."}, "notes": ["The coefficients are the independent ones of one domain, in Voigt's notation, with x along a and y in the plane of a and b. e is for a held strain, and d for a free crystal. Both change sign in the inverted crystal.", "The remaining notes are on the crystal's structure and ground state.", "In an intermetallic compound, boride, carbide or silicide of a transition metal, the gap in r²SCAN can be too wide as well as too narrow.", "With spin–orbit coupling a gap in r²SCAN is usually too narrow, so it needn't be nearer the real one than the gap without."], "caution": "Some of these results are doubtful; see the notes after them.", "values": {"largest_longitudinal_e_C_per_m2": 1.51, "largest_longitudinal_d_pC_per_N": 4.5, "largest_shear_d_pC_per_N": 7.9, "size_of_hydrostatic_d_pC_per_N": 0.0, "largest_longitudinal_g_mV_m_per_N": 15.0, "largest_thickness_coupling_k2_percent": 1.7, "largest_shear_thickness_coupling_k2_percent": 3.4, "largest_clamped_film_e31f_C_per_m2": 1.31, "largest_harvesting_figure_GPa": 5.8, "e_C_per_m2": {"e14": -1.31}, "d_pC_per_N": {"d14": -7.9}, "elastic_constants_GPa": {"C11": 268, "C12": 202, "C44": 166}}, "structure": {"cell": {"a": 4.758}, "sites": [["Os", "4a", 0.1264, 0.1264, 0.1264], ["Si", "4a", 0.4145, 0.4145, 0.4145]], "relaxed_in": "r²SCAN", "starting_structure": "a measured one from the Crystallography Open Database"}, "ground_state": {"method": "r²SCAN", "program": "dft", "energy_above_hull_meV_per_atom": 0, "magnetic_order": "none"}, "notes_on_the_results": {"notes": ["The longitudinal e is largest in size along [111], at −1.51 C/m². Of that, −0.26 comes from the electrons with the atoms held, and −1.25 from the atoms' shifts.", "A plate's most nearly longitudinal thickness vibration has a coupling k² of up to 1.7%, with the plate's normal along [111]. Along it, the static permittivity with the cell held is 33.0, and the stiffness against stretching is 445 GPa. A shear thickness vibration's k² is up to 3.4%, with the normal along (x, y, z) = (0.71, 0.00, 0.71). Its motion is along (x, y, z) = (0.00, 1.00, 0.00), with an e of 1.31 C/m² in size and a stiffness at zero field of 166 GPa. The static permittivity along that normal is 33.0.", "In a film that its substrate holds in the plane, the transverse coefficient e₃₁,f, which is the charge on its faces for a stretch in the plane, is up to 1.31 C/m² in size, with the film's normal along [001]. With that normal, e₃₁,f is −1.31 C/m² for a stretch along (x, y, z) = (0.71, 0.71, 0.00), against +1.31 for one across that. Of the −1.31, −0.22 comes from the electrons with the atoms held, and −1.09 from the atoms' shifts. The harvesting figure e₃₁,f²/ε is up to 5.8 GPa, with the normal along [001], where the film's relative permittivity is 33.0.", "In size, the largest longitudinal d is 4.5 pC/N, along [111]. The largest voltage coefficient g of a plate with electrodes on its faces, which is d over the free crystal's permittivity, both along its normal, is 15.0 mV m/N, along [111]. The largest shear coefficient of any cut is 7.9 pC/N in size, with the field along [001], and the shear in the plane normal to the field. The crystal isn't polar, so an equal pressure on all sides gives no polarisation.", "Spin–orbit coupling more than halves the gap in r²SCAN, so these values, which leave it out, may be far off."]}, "run_times": {"this_property": ["r²SCAN DFPT Γ-point phonons, permittivity and Born charges with their ground state (8 atoms, 432 k-points, further k-points of its own for the field's response): 28 s on 16 vCPUs (AMD EPYC).", "r²SCAN single point with Berry-phase polarisation (8 atoms, 10×10×10 k-mesh): 13 s on 4 vCPUs (AMD EPYC).", "r²SCAN single point with Berry-phase polarisation, 2 runs (8 atoms, 10×10×10 k-mesh): 16 to 17 s each on 16 vCPUs (AMD EPYC).", "Together these used 17 vCPU-minutes."]}}